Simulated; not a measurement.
{"formula": "Ba7Ca5", "space_group": "C2/m", "property": "Bader charges", "method": {"name": "r²SCAN, with Bader's analysis of the density", "program": "our DFT code", "known_error": "In our tests on over 100 crystals, our DFT code's and VASP's mean charges of an element differed by 0.01 e in the median, and by about 0.3 e at most, in perchlorates, where our DFT code's match a calculation with all the electrons."}, "notes": ["Sites are numbered by element in the order of the structure's list, and are given only where an element's atoms differ by 0.05 e or more.", "A Bader charge is not an oxidation state: in a salt it's usually smaller, and in an alloy it also counts how the atoms share the space.", "Our own script averages the atoms' charges, and gives any maximum of the density on a bond between two like atoms of a non-metal or metalloid to those atoms."], "caution": "Some of these results are doubtful; see the notes after them.", "values": {"mean_charges_e": null}, "structure": {"cell": {"a": 14.603, "b": 6.824, "c": 13.647, "beta": 90.55}, "sites": [["Ba", "2a", 0, 0, 0], ["Ba", "4i", 0.1712, 0, 0.2457], ["Ba", "4i", 0.3372, 0, 0.5018], ["Ba", "4i", 0.4914, 0, 0.2349], ["Ca", "2c", 0, 0, 0.5], ["Ca", "4i", 0.1634, 0, 0.7392], ["Ca", "4i", 0.3145, 0, 0.9824]], "relaxed_in": "r²SCAN", "starting_structure": "a calculated one from the Alexandria database"}, "ground_state": {"method": "r²SCAN", "program": "our DFT code", "energy_above_hull_meV_per_atom": 25, "magnetic_order": "ferromagnetic"}, "notes_on_the_results": {"notes": ["A run for this analysis departs from the ground state's: a moment differs by 1.64 μB. So one of the two isn't converged, or they are in different states. For that reason its figures, which follow, don't count as the crystal's values.", "Bader charges, in e, as each element's mean: Ba +0.44 and Ca −0.62.", "Where an element's atoms differ, their charges by site are: Ba1 +0.55, Ba2 +0.44, Ba3 +0.40, Ba4 +0.44, Ca1 −0.70, Ca2 −0.70 and Ca3 −0.50.", "The atoms' regions have mean volumes, in Å³, of: Ba 51.0 and Ca 64.6.", "The remaining notes are on the crystal's structure and ground state.", "Another structure of this formula, one from Alexandria in space group Cmmm, lies 6 meV per atom below the crystal.", "DFT often gives a metal weak moments that the real one lacks, so this one's may not be real."]}, "run_times": {"this_property": ["Our DFT code, r²SCAN single point with Bader charges (12 atoms, 128 k-points, spin-polarised): 12 min on 16 vCPUs (Intel Xeon)."]}}